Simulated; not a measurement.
{"material": "amorphous As₂₁Ge₅Te₇₄", "nominal_atomic_percent": {"As": 21.0, "Ge": 5.0, "Te": 74.0}, "how_its_cells_were_made": "A learned potential (a NEP) cooled 6 melts of about 100 atoms (starting temperature 1200 K) at 0.7 K/ps, under 0.3 GPa, and another, PET-MAD, annealed them. VASP, in r²SCAN+rVV10 without spin, then relaxed each glass's atoms and volume at 0 K. The melts were cooled under a load, which was chosen to bring six trial glasses near their measured densities. So fast a quench leaves more disorder than a real glass has, and the composition may really crystallise or unmix.", "cell": "Number 1 of 6. One cell's values scatter about the glass's.", "atoms_in_the_cell": {"As": 20, "Ge": 5, "Te": 72}, "structure": {"method": "A learned potential's quench, last relaxed in r²SCAN+rVV10 by our DFT code.", "cubic_cell_side_angstrom": 14.965, "positions_angstrom": {"As": [[6.23, 0.46, 3.03], [1.36, 7.58, 13.57], [3.72, 9.92, 10.9], [6.87, 9.56, 2.03], [9.26, 8.76, 1.87], [14.93, 8.21, 0.6], [1.96, 9.71, 1.8], [12.75, 1.01, 2.49], [0.69, 11.59, 0.78], [6.65, 2.45, 14.48], [11.42, 7.41, 4.68], [4.11, 10.83, 13.23], [9.41, 11.73, 10.99], [10.41, 8.58, 8.86], [8.58, 2.93, 1.02], [14.44, 1.88, 11.42], [6.2, 10.13, 10.44], [3.81, 4.92, 2.63], [1.06, 3.61, 12.44], [2.4, 5.29, 0.57]], "Ge": [[14.69, 5.18, 8.99], [8.2, 7.34, 8.92], [1.05, 11.97, 8.54], [14.5, 0.24, 7.6], [1.72, 11.48, 13.54]], "Te": [[8.32, 5.58, 6.96], [11.82, 10.91, 2.5], [9.35, 6.6, 3.34], [1.86, 3.16, 6.01], [12.36, 4.35, 0.61], [5.14, 1.56, 8.34], [13.66, 12.43, 4.01], [0.3, 9.95, 4.13], [14.54, 6.27, 6.59], [13.85, 7.11, 10.53], [7.2, 9.37, 13.66], [8.98, 0.28, 0.84], [3.64, 8.64, 14.6], [8.59, 11.75, 13.49], [6.88, 12.92, 5.47], [7.58, 2.21, 4.62], [6.08, 8.78, 8.22], [11.18, 1.13, 6.19], [2.77, 10.51, 5.32], [11.53, 3.31, 3.0], [9.43, 10.6, 7.54], [9.03, 7.49, 14.55], [6.07, 5.91, 1.65], [8.1, 0.28, 6.5], [6.71, 12.54, 9.44], [12.33, 10.83, 14.7], [4.17, 7.22, 11.51], [12.39, 8.07, 14.72], [4.87, 2.02, 1.43], [7.83, 12.01, 1.89], [10.74, 13.94, 11.8], [12.31, 13.83, 8.05], [13.87, 2.13, 5.89], [4.75, 3.29, 6.32], [13.67, 11.85, 9.62], [1.37, 2.83, 0.03], [13.04, 3.21, 9.64], [5.64, 2.8, 10.87], [10.74, 9.49, 11.28], [1.12, 0.91, 9.58], [0.47, 9.67, 12.16], [5.52, 13.13, 0.68], [1.71, 9.44, 8.14], [0.08, 14.85, 14.92], [11.67, 0.07, 0.24], [5.62, 7.06, 4.97], [11.25, 9.94, 5.56], [4.15, 14.84, 4.55], [10.05, 3.73, 14.02], [7.83, 6.09, 11.16], [1.16, 13.52, 6.4], [3.91, 11.34, 2.81], [2.14, 4.29, 9.34], [2.18, 13.53, 1.67], [1.09, 13.8, 12.53], [2.0, 1.43, 3.79], [13.97, 8.77, 7.8], [8.64, 0.75, 11.29], [11.07, 5.69, 6.64], [3.02, 7.12, 3.93], [4.05, 0.94, 12.2], [3.88, 6.42, 8.86], [6.86, 9.52, 4.69], [5.63, 4.87, 14.09], [4.76, 12.79, 7.51], [14.04, 5.34, 12.84], [11.2, 14.44, 3.93], [9.29, 2.56, 9.25], [5.87, 13.84, 12.79], [0.3, 6.04, 2.02], [3.0, 12.74, 10.08], [10.26, 4.81, 10.56]]}}, "density": {"method": "The volume that VASP's r²SCAN+rVV10 gave after the learned potential's quench.", "known_error": "It was about 4% under the measured density in 32 chalcogenide glasses and films.", "g_per_cm3": 5.47}, "thermal_conductivity": {"method": "Calculated by the harmonic theory of Allen and Feldman, in r²SCAN+rVV10 without spin, by our plane-wave PAW DFT code. That relaxed the cell's atoms again at its volume, to 0.003 eV/Å, and found its force constants by perturbation theory, at 300 eV and Γ. They were interpolated to 4×4×4 wavevectors. The long-ranged forces of the Born charges are left out in this cell, and the levels there are smeared by 0.05 eV. A mode's diffusivity sums its couplings to the others by the heat flux, and we gave that sum's delta function a Gaussian's standard deviation of 0.28 meV, which is four spacings of the lower half of the modes. The modes have Bose–Einstein statistics, and the structure is frozen at every temperature. Anharmonicity, the long free paths of sound waves, any electrons' heat and a film's interfaces are left out.", "known_error": "It usually reads low, and it failed its check on changes. For about 35 chalcogenide glasses and films at room temperature, it gave a median of about 0.75 of the measured value, and 0.6 to 1.15 for eight in ten. Most bulk selenides read about 0.7, as did Ge₂Sb₂Te₅, the best-measured film, while one laboratory's films and two Te-rich glasses mostly read high. It followed the changes among bulk Ge–Ga–Se glasses, but among like tellurides it did worse than assuming none. Other temperatures are unchecked, and many such glasses soften or crystallise below 600 K.", "at_300_k_w_per_m_k": 0.121, "along_x_y_and_z_at_300_k_w_per_m_k": [0.117, 0.122, 0.125], "by_temperature_w_per_m_k": {"100 K": 0.115, "150 K": 0.118, "200 K": 0.12, "250 K": 0.121, "300 K": 0.121, "400 K": 0.121, "500 K": 0.122, "600 K": 0.122}, "notes_on_the_results": {"cautions": ["Its response to a field was very uneven, or off by over 10% by the program's estimate, so it was run again without the field."]}}, "run_times": ["r²SCAN+rVV10 relaxation, perturbation theory with a field and Allen–Feldman sums in our DFT code (97 atoms): 1,249 s on 16 vCPUs (AMD EPYC).", "r²SCAN+rVV10 relaxation, perturbation theory and Allen–Feldman sums in our DFT code (97 atoms): 1,202 s on 16 vCPUs (AMD EPYC)."]}